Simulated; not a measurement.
{"formula": "LiAg2CuBr4", "space_group": "Pmn2_1", "property": "refractive index and optical absorption", "method": {"name": "r²SCAN+rVV10 by independent particles, moved to HSE06's gap, without excitons, local fields, phonons or spin–orbit coupling", "program": "dft", "known_error": "In our tests on 54 crystals with direct gaps over 1.2 eV, it missed the refractive index measured below the gap by 3% on average, while Abbe numbers were about a quarter too high, and absorption near the edge was often only half the measured."}, "notes": ["The onsets share the error of HSE06's gap. In our tests on 80 compounds of Cu or Ag, HSE06 missed the measured gap by 0.35 eV on average, and was usually too narrow.", "The remaining notes are on the crystal's structure and ground state.", "r²SCAN binds monovalent Cu in halides too weakly against divalent Cu and the metal, by 0.3 to 0.5 eV for each Cu atom in our tests against measurement. So it makes the real CuCl, CuBr and CuI unstable, and halides with less Cu too stable.", "r²SCAN+rVV10 puts Cu's and Ag's filled d levels too high, so such a compound's gap is typically 1 to 2 eV too narrow, and can close."], "values": {"refractive_index_at_long_wavelengths": 1.92, "electronic_permittivity": 3.67, "refractive_index_at_589_nm": 1.98, "refractive_index_at_589_nm_by_polarisation": {"along a": 1.95, "along b": 1.98, "along c": 2.0}, "birefringence_at_long_wavelengths": 0.039, "birefringence_at_589_nm": 0.048, "abbe_number": null, "onset_of_direct_absorption_at_1_per_μm_eV": 2.78, "onset_above_band_gap_eV": 0.04, "onset_of_direct_absorption_at_10_per_μm_eV": 4.72, "direct_absorption_at_589_nm_per_μm": 0, "efficiency_of_an_ideal_solar_cell_0.5_μm_thick_by_direct_absorption_percent": 7.2}, "structure": {"cell": {"a": 8.182, "b": 7.367, "c": 6.935}, "sites": [["Li", "2a", 0, 0.1666, 0], ["Ag", "4b", 0.2484, 0.3177, 0.4823], ["Cu", "2a", 0, 0.8307, 0.4975], ["Br", "2a", 0, 0.1313, 0.6416], ["Br", "2a", 0, 0.8584, 0.148], ["Br", "4b", 0.2454, 0.6679, 0.5986]], "relaxed_in": "r²SCAN+rVV10", "starting_structure": "a calculated one from the Alexandria database"}, "ground_state": {"method": "r²SCAN+rVV10", "program": "dft", "energy_above_hull_meV_per_atom": 57, "magnetic_order": "none"}, "notes_on_the_results": {"notes": ["Every transition is moved up by 1.31 eV, which makes the least direct gap 2.74 eV, as in HSE06. That is also its band gap.", "The transition across r²SCAN+rVV10's least direct gap, at Γ, is weak: its Kane energy 2|p|²/m is 0.98 eV, as a mean over polarisations (1.4 along a, 1.5 along b and 0.00 along c). That is summed over the 2 transitions within about 0.03 eV of the lowest. No transition at that point up to 3.0 eV higher has a mean Kane energy of 1 eV.", "The polarisations' onsets lie close together: their spread, from where one reaches 1 per μm to where all do, is 0.04 eV.", "Up to 10 eV, the mean ε₂, smoothed by 0.1 eV, has a peak of 6.7 at 9.1 eV.", "The mean index rises by 0.0664 from 656 to 486 nm, for an Abbe number of 14.8, which doesn't count, since the crystal absorbs at or near those wavelengths.", "Sunlight (AM1.5G) offers 3.6 mA/cm² above the band gap of 2.74 eV, of which a film 500 nm thick on a mirror, with no reflection at its front, absorbs 3.2. With only the radiative loss of a perfect absorber with that gap, a film's efficiency would be 7.2%."]}, "run_times": {"this_property": ["HSE06 single point with band energies (16 atoms, 36 k-points, bands at 6 k-points): 19 s on 16 vCPUs (AMD EPYC).", "r²SCAN+rVV10 single point with independent-particle optics (16 atoms, 48 k-points, 24-point k-mesh for the optics, 164 bands, k·p interpolation between the k-points): 2.5 min on 4 vCPUs (Intel Xeon).", "r²SCAN+rVV10 single point with independent-particle optics (16 atoms, 48 k-points, 1 k-point for the optics, 25 empty bands): 95 s on 4 vCPUs (Intel Xeon).", "Together these used 21 vCPU-minutes."]}}